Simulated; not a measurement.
{"formula": "LiLa(CO3)2", "space_group": "C2/c", "property": "spin–orbit splittings at the band edges", "method": {"name": "r²SCAN with spin–orbit coupling", "program": "dft", "known_error": "In our tests on 11 semiconductors with no atom heavier than tellurium, r²SCAN's split-off energies were typically 5% under the measured ones (in Carrier and Wei, arXiv:cond-mat/0403409), while its gaps are usually too narrow, and its spin splittings have had only one test against measurement (Sakano et al., arXiv:1205.3005)."}, "notes": ["The bands, and so the gap, were made self-consistent with spin–orbit coupling, with no atom moved.", "The crystal has an inversion, which with time reversal keeps every level twofold, so no band's spins are split.", "Coordinates of k are in the reciprocal axes of the conventional cell.", "The remaining notes are on the crystal's structure and ground state.", "The gap in r²SCAN is typically 20 to 30% too narrow, by our tests."], "structure": {"cell": {"a": 10.175, "b": 7.874, "c": 6.884, "beta": 124.78}, "sites": [["Li", "4e", 0, 0.2475, 0.25], ["La", "4e", 0, 0.8053, 0.25], ["C", "8f", 0.2321, 0.4425, 0.6273], ["O", "8f", 0.1211, 0.0852, 0.1961], ["O", "8f", 0.1237, 0.3308, 0.5592], ["O", "8f", 0.2029, 0.4147, 0.0211]], "relaxed_in": "r²SCAN", "starting_structure": "a calculated one from the Materials Project"}, "values": {"r²SCAN_gap_without_the_coupling_eV": 5.04, "r²SCAN_gap_with_the_coupling_eV": 5.02, "valence_top_at": "near k = (0, 0.67, 0)", "conduction_bottom_at": "zone-boundary point k = (1, 0, 0)", "valence_spin_splitting_meV": 0, "valence_spin_splitting_coefficient_α_eV_Å": 0, "conduction_spin_splitting_meV": 0, "conduction_spin_splitting_coefficient_α_eV_Å": 0}, "ground_state": {"method": "r²SCAN", "program": "dft", "energy_above_hull_meV_per_atom": 0, "magnetic_order": "none"}, "notes_on_the_results": {"notes": ["Without the coupling, neither edge is a threefold level that lies clear of the other bands, so no split-off energy is given."]}, "run_times": {"this_property": ["r²SCAN+SOC single point with band energies (20 atoms, 48 k-points, with a search for the band edges over many further k-points): 14 s on 16 vCPUs (AMD EPYC)."]}}